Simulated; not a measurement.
{"formula": "La2Rh4AuAs3", "space_group": "P-4m2", "property": "Bader charges", "method": {"name": "r²SCAN, with Bader's analysis of the density", "program": "our DFT code", "known_error": "In our tests on over 100 crystals, our DFT code's and VASP's mean charges of an element differed by 0.01 e in the median, and by about 0.3 e at most, in perchlorates, where our DFT code's match a calculation with all the electrons."}, "notes": ["Sites are numbered by element in the order of the structure's list, and are given only where an element's atoms differ by 0.05 e or more.", "A Bader charge is not an oxidation state: in a salt it's usually smaller, and in an alloy it also counts how the atoms share the space.", "Our own script averages the atoms' charges, and gives any maximum of the density on a bond between two like atoms of a non-metal or metalloid to those atoms.", "Electrons between the atoms, as in an electride, count as an atom's unless the density has a maximum there.", "The values leave out spin–orbit coupling."], "values": {"mean_charges_e": {"La": 1.62, "Rh": -0.46, "Au": -0.5, "As": -0.3}, "charges_of_unlike_sites_e": {"Rh1": -0.35, "Rh2": -0.35, "Rh3": -0.57, "As1": -0.34, "As2": -0.28}, "mean_basin_volumes_Å3": {"La": 20.6, "Rh": 18.6, "Au": 19.9, "As": 18.0}}, "structure": {"cell": {"a": 4.228, "c": 10.58}, "sites": [["La", "2g", 0, 0.5, 0.2579], ["Rh", "1a", 0, 0, 0], ["Rh", "1b", 0.5, 0.5, 0], ["Rh", "2g", 0, 0.5, 0.6482], ["Au", "1c", 0.5, 0.5, 0.5], ["As", "1d", 0, 0, 0.5], ["As", "2g", 0, 0.5, 0.8714]], "relaxed_in": "r²SCAN", "starting_structure": "a calculated one from the Alexandria database"}, "ground_state": {"method": "r²SCAN", "program": "our DFT code", "energy_above_hull_meV_per_atom": 80, "magnetic_order": "none"}, "run_times": {"this_property": ["Our DFT code, r²SCAN single point with Bader charges (10 atoms, 486 k-points): 50 s on 4 vCPUs (AMD EPYC)."]}}